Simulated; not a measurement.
{"formula": "VMn2Ru", "space_group": "F-43m", "property": "Bader charges", "method": {"name": "r²SCAN, with Bader's analysis of the density", "program": "our DFT code", "known_error": "In our tests on over 100 crystals, our DFT code's and VASP's mean charges of an element differed by 0.01 e in the median, and by about 0.3 e at most, in perchlorates, where our DFT code's match a calculation with all the electrons."}, "notes": ["Sites are numbered by element in the order of the structure's list, and are given only where an element's atoms differ by 0.05 e or more.", "A Bader charge is not an oxidation state: in a salt it's usually smaller, and in an alloy it also counts how the atoms share the space.", "Our own script averages the atoms' charges, and gives any maximum of the density on a bond between two like atoms of a non-metal or metalloid to those atoms.", "Electrons between the atoms, as in an electride, count as an atom's unless the density has a maximum there.", "The remaining notes are on the crystal's structure and ground state.", "r²SCAN can give a metal moments that are too large, or that the real one lacks, and can choose the wrong order.", "r²SCAN's large moments on Mn made several metals' volumes over 5% too large in our tests."], "values": {"mean_charges_e": {"V": 0.9, "Mn": 0.22, "Ru": -1.35}, "charges_of_unlike_sites_e": {"Mn1": 0.43, "Mn2": 0.02}, "mean_basin_volumes_Å3": {"V": 10.6, "Mn": 12.3, "Ru": 19.4}}, "structure": {"cell": {"a": 6.023}, "sites": [["V", "4a", 0, 0, 0], ["Mn", "4b", 0.5, 0.5, 0.5], ["Mn", "4c", 0.25, 0.25, 0.25], ["Ru", "4d", 0.75, 0.75, 0.75]], "relaxed_in": "r²SCAN", "starting_structure": "a calculated one from the Open Quantum Materials Database"}, "ground_state": {"method": "r²SCAN", "program": "our DFT code", "energy_above_hull_meV_per_atom": 58, "magnetic_order": "ferrimagnetic"}, "run_times": {"this_property": ["Our DFT code, r²SCAN single point with Bader charges (4 atoms, 16×16×16 k-mesh, spin-polarised): 98 s on 4 vCPUs (Intel Xeon)."]}}